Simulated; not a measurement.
{"formula": "CaNi4B4", "space_group": "P4_2/n", "property": "Bader charges", "method": {"name": "r²SCAN, with Bader's analysis of the density", "program": "our DFT code", "known_error": "In our tests on over 100 crystals, our DFT code's and VASP's mean charges of an element differed by 0.01 e in the median, and by about 0.3 e at most, in perchlorates, where our DFT code's match a calculation with all the electrons."}, "notes": ["A Bader charge is not an oxidation state: in a salt it's usually smaller, and in an alloy it also counts how the atoms share the space.", "Our own script averages the atoms' charges, and gives any maximum of the density on a bond between two like atoms of a non-metal or metalloid to those atoms.", "Electrons between the atoms, as in an electride, count as an atom's unless the density has a maximum there."], "structure": {"origin_choice": 2, "cell": {"a": 7.048, "c": 3.762}, "sites": [["Ca", "2a", 0.25, 0.25, 0.25], ["Ni", "8g", 0.1096, 0.6386, 0.1439], ["B", "8g", 0.0485, 0.9181, 0.1462]], "relaxed_in": "r²SCAN", "starting_structure": "a calculated one from the Alexandria database"}, "values": {"mean_charges_e": {"Ca": 1.41, "Ni": -0.02, "B": -0.33}, "mean_basin_volumes_Å3": {"Ca": 12.2, "Ni": 11.1, "B": 9.2}}, "ground_state": {"method": "r²SCAN", "program": "our DFT code", "energy_above_hull_meV_per_atom": 51, "magnetic_order": "none"}, "run_times": {"this_property": ["Our DFT code, r²SCAN single point with Bader charges (18 atoms, 450 k-points): 19 s on 16 vCPUs (AMD EPYC)."]}}